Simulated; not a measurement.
{"formula": "BaMoO3(SeO3)", "space_group": "P2_1/c", "property": "point defect", "of": {"defect": "interstitial Mo"}, "method": {"name": "r²SCAN supercell at one k-point, searched from several starting structures in PBEsol, corrected for its size, and set against HSE06's band edges", "program": "VASP 6.6.1, with our DFT code for the band edges and the permittivity, and pydefect 0.10.1 for the correction"}, "notes": ["Charges from +6 to −2 were calculated, in a supercell of 72 atoms whose images lie 10.0 Å apart. There, at one mean-value k-point, away from Γ, VASP relaxed 22 defect structures with PBEsol, and then, with r²SCAN, the best at each charge that the defect held. A relaxation stops, often at its first step in the second functional, once it is predicted to gain under 4 meV more in the first or 8 meV in the second, and that gain is counted. One that runs out of steps may have up to 50 meV left. The size correction (after Kumagai and Oba) uses a static permittivity of 10.4 to 14.5 by axis.", "Each charge's spin was chosen at a k-point that splits degenerate levels, and in PBEsol unless another came close there, so a higher one may be the true one. Only its likeliest places were calculated, so a lower one may have been missed. Only the nearest neighbours are listed, so longer bonds may be left out.", "The remaining notes are on the crystal's structure and ground state.", "In a wide-gap oxide of Ti, V, Nb, Ta, Mo or W, the gap in r²SCAN is typically 0 to 15% below the measured edge of absorption, by our tests."], "caution": "Some of these results are doubtful; see the notes after them.", "values": {"stable_charges": null, "transition_levels": null, "formation_energy_with_fermi_level_at_valence_band_top_eV": null, "formation_energy_with_fermi_level_in_mid_gap_eV": null}, "structure": {"cell": {"a": 6.274, "b": 10.217, "c": 8.399, "beta": 95.21}, "sites": [["Ba", "4e", 0.2335, 0.1906, 0.0124], ["Mo", "4e", 0.2731, 0.5793, 0.2319], ["Se", "4e", 0.2084, 0.6025, 0.8243], ["O", "4e", 0.0611, 0.0173, 0.2254], ["O", "4e", 0.0834, 0.7388, 0.7409], ["O", "4e", 0.1058, 0.6137, 0.0043], ["O", "4e", 0.3114, 0.088, 0.6982], ["O", "4e", 0.3163, 0.5894, 0.4414], ["O", "4e", 0.4927, 0.153, 0.3258]], "relaxed_in": "r²SCAN", "starting_structure": "a calculated one from the Materials Project"}, "ground_state": {"method": "r²SCAN", "program": "our DFT code", "energy_above_hull_meV_per_atom": 0, "magnetic_order": "none"}, "notes_on_the_results": {"notes": ["The band edges are HSE06's, by our DFT code, 4.4 eV apart. Aligned by the mean electrostatic potential, HSE06's valence-band top lies 0.63 eV below r²SCAN's, and its conduction-band bottom 0.38 eV above r²SCAN's, whose gap is 3.41 eV with the supercell's settings. Unless it is said below, a deep level stays put while those edges move, so its depth changes by that edge's shift.", "The defect's levels aren't settled, since at a charge of −2 the whole cell rearranged. Started from the same rearrangement, the perfect supercell gains nothing that matters in PBEsol, so the rearrangement is the defect's own, and reaches too far for this cell.", "The study goes on without counting those runs of the defect, so none of the numbers below is settled. That leaves no calculated state at a charge of −2, though one there may be stable. It may lie far lower, so any formation energy below may be far too high, and any charge beyond those that were calculated is a guess. As the Fermi level rises through the gap, the defect's charge goes from +6 to +5, then +3, then +2, then +1, then −1. (+6/+5) lies 1.21 eV above the valence-band top and 3.21 eV below the conduction-band bottom. (+5/+3) lies 1.66 eV above the valence-band top and 2.77 eV below the conduction-band bottom. It takes more than one electron at once, but there the charge +4 lies 0.08 eV higher, so near that a negative U isn't shown. (+3/+2) lies 1.81 eV above the valence-band top and 2.61 eV below the conduction-band bottom. (+2/+1) lies 2.58 eV above the valence-band top and 1.84 eV below the conduction-band bottom. (+1/−1) isn't settled: at a charge of 0, a further electron may well be held like the one before it, but this method can't show by how much. Whatever that state's energy, the charges +1 and −1 cross 3.78 eV above the valence-band top and 0.64 eV below the conduction-band bottom, so the donor level is at least that deep. The charge of −1 may not be stable at all, since the state at a charge of 0 may lie lower.", "At a charge of +3, with one unpaired electron and 80% of the atoms' spin on two Mo, it has 5 O at 1.89 to 2.04 Å, and 3 O atoms have moved 0.8 to 1.0 Å towards it. At a charge of +5, with one unpaired electron and 73% of the atoms' spin on one Mo, it has 5 O at 1.70 to 1.99 Å, and one Se atom has moved 1.5 Å away from it. At a charge of +2, with two unpaired electrons and 59% of the atoms' spin on one Mo, it has 5 O at 1.98 to 2.09 Å, and 2 O atoms have moved 0.8 to 0.9 Å towards it. At a charge of +6, it has 4 O at 1.70 to 1.99 Å, and one Se atom has moved 1.4 Å away from it. At a charge of +1, with one unpaired electron and 85% of the atoms' spin on two Mo, it has 5 O at 2.00 to 2.10 Å, and 2 O atoms have moved 0.7 to 0.9 Å towards it.", "Formation energy, not settled: 5.77 eV with the Fermi level in mid-gap (−4.99 eV at the valence-band top and 7.08 eV at the conduction-band bottom), under the conditions of growth that favour the defect most, with a chemical potential, counted from the element at 0 K, of −4.91 eV for Mo, in equilibrium with elemental Se, solid BaMoO₄ from the Materials Project and solid BaMo₂O₅(SeO₃)₂ from the Materials Project. Under the conditions that favour it least, it costs 0.19 eV more. Where the energy is below zero, the defect would form until it had moved the Fermi level.", "At a charge of +1 the defect can capture a hole from the valence-band top, which frees 2.58 eV. Its luminescence isn't settled, since its levels aren't, so these numbers are only for information. The atoms then move, by 2.2 amu^½ Å in mass-weighted distance, and give 0.59 eV to phonons, so the emission peaks at 1.99 eV. Of that relaxation, 0.31 eV is the correction for the cell's size, mostly for the ions' polarisation beyond it. The motion and its forces are only those within the cell. By the forces that set off that motion, the phonons' mean energy is 68 meV, and so the Huang–Rhys factor is 8.6. That makes the band 0.47 eV wide at half its height in the cold, and 0.51 eV at 300 K. The two states' parabolas cross 1.7 eV up, which is the classical barrier to capture without light. Any error in HSE06's gap passes into these energies.", "At a charge of +6, 0 and −2 at least one starting structure didn't settle, or rearranged the whole cell, and is left out. Where Mo has a partly filled d or f shell, its levels are less sure, since r²SCAN misplaces such a shell. At a charge of +6 the correction for the cell's size is 4.8 eV. It takes the charge as a point, and hasn't been tested here at so high a charge, so what rests on that state is less sure than usual.", "These further numbers aren't settled. A state at a charge of −2 isn't counted, since the whole cell rearranged. If it is counted, then by r²SCAN's own states, at +6, +5, +4, +3, +2, +1, 0, −1 and −2, (+1/−2) lies 1.02 eV below the conduction-band bottom, and (+1/0) lies 0.05 eV inside the conduction band."], "on_the_method": {"known_error": "This sort of defect wasn't checked systematically, but donors' levels deeper than 0.1 eV were 0.4 eV from measured ones on average, and anion vacancies' 0.6 eV; formation energies were 0.5 eV off for Schottky and Frenkel pairs, nearly all in halides, and a like calculation of neutral oxygen vacancies was 0.8 eV off."}}, "run_times": {"this_property": ["Our DFT code, r²SCAN single point (36 atoms, 24 k-points): 34 s on 4 vCPUs (AMD EPYC).", "Our DFT code, HSE06 single point with band energies (36 atoms, 12 k-points, bands at 2 k-points): 4.0 min on 16 vCPUs (AMD EPYC).", "Our DFT code, r²SCAN single point with band energies (36 atoms, 45 k-points, bands at 4 k-points): 14 s on 16 vCPUs (AMD EPYC).", "Our DFT code, r²SCAN DFPT Γ-point phonons, permittivity and Born charges with their ground state (36 atoms, 24 k-points, further k-points of its own for the field's response): 2.3 min on 16 vCPUs (AMD EPYC).", "pydefect, finite-size charge corrections, 31 runs: 2 to 3 s each on 4 vCPUs, summing to 79 s.", "Its runs, timed or not, include those on the perfect crystal, and any on an element, but not those behind its hull of competing phases."]}}